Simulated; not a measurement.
{"material": "K(110) on SrMoO₄(112) (scheelite structure)", "family": "metal films on ceramics with which they would react", "design": {"metal": "K(110)", "substrate": "SrMoO4(112)"}, "interface": "K(110) on SrMoO₄(112) (scheelite structure)", "metal_structure": "bcc", "model": "A clean film on a clean face, at 0 K. It is strained to a common cell with at least six of its atoms to a layer, and never to a smaller one or a multiple of that, even where the two lattices match, so it usually meets the face at many different sites. The work of adhesion is the work to part them, or twice the metal's surface energy if that is less. The contact angle follows from it by the Young–Dupré equation.", "method": "r²SCAN+rVV10 with PAW at 450 eV, in the DFT code. The learned potential PET-MAD searched for the face's reconstruction and the film's placing, and DFT relaxed the lowest that it found, with the ceramic's lower half held and the film's outer layers rigid. There is no dipole correction. Each material's crystal and surface energy, and an insulator's band edges, were calculated once beforehand, and aren't among this design's timed runs.", "check_against_measurements": {"summary": "This method failed its check. On 45 pairs that would react, changes in the work of adhesion were 1.3 J/m² from those of liquid drops, mostly read at second hand, where 0.45 was allowed and predicting none gives 0.94. Under half of the large changes had the right sign. The drops' works were divided by 0.78, for temperature. A real drop lies on the products of its reaction, while this film lies on the unreacted crystal. The angle was not scored, and the height and any barrier are unchecked.", "properties": {}}, "known_limit": "The work to part is the strained film's, while the metal's surface energy is the unstrained one. The contact angle, the cap on the work of adhesion and any interface energy therefore mix the two, and may be biased where the strain changes the film's area by over 5%, as it does in this cell. The size of that bias wasn't calculated.", "warnings": ["A barrier below about 1 eV may be no barrier at all, since r²SCAN's Fermi level stops near its own conduction edge, which lies up to 0.8 eV below HSE06's.", "There is no Hubbard U, and no spin unless the metal is a magnet, so electrons that pass to the oxide's cations are poorly described."], "caution": "Some of these results are doubtful; see the notes after them.", "work_of_adhesion_J_per_m2": 0.26, "work_to_part_J_per_m2": 0.59, "work_to_part_before_sides_relax_J_per_m2": 0.81, "work_to_part_by_PET_MAD_J_per_m2": 0.65, "given_back_as_sides_relax_J_per_m2": {"film": 0.07, "ceramic": 0.14}, "contact_angle_degrees": 0, "metal_surface_energy_J_per_m2": 0.13, "ceramic_surface_energy_mean_of_both_faces_J_per_m2": 0.75, "first_layer_above_highest_ceramic_atom_angstrom": 1.41, "first_layer_to_nearest_ceramic_atom": {"K–O": {"least_angstrom": 2.51, "mean_angstrom": 2.84, "film_atoms": 6, "film_atoms_near_the_least": 5, "near_means_within_angstrom": 0.35}, "K–Sr": {"least_angstrom": 3.79, "mean_angstrom": 4.14, "film_atoms": 6, "film_atoms_near_the_least": 3, "near_means_within_angstrom": 0.35}, "K–Mo": {"least_angstrom": 3.5, "mean_angstrom": 3.83, "film_atoms": 6, "film_atoms_near_the_least": 5, "near_means_within_angstrom": 0.35}}, "in_the_top_angstrom_of_a_cell_of_the_bare_face": "2 O", "area_angstrom2": 107.5, "film_principal_strains": [-0.0424, -0.0582], "angle_as_laid_between_film_shortest_in_plane_bond_and_face_shortest_repeat_degrees": 35.7, "k_mesh": [4, 2, 1], "electron_barrier_with_HSE06_edges_eV": 0.43, "ceramic_HSE06_gap_on_its_mesh_eV": 5.23, "barrier_range_over_the_middle_atoms_eV": 0.42, "barrier_definition": "The bulk's HSE06 conduction edge, lined up on the electrostatic potential at the slab's middle atoms, less the slab's r²SCAN+rVV10 Fermi level. The range is the span of those atoms' line-ups. That span is between single sites of a thin, relaxed slab, and isn't the mean's error. In 173 test designs the innermost atoms alone moved the mean by at most about 0.25 eV.", "bulk_HSE06_and_r2SCAN_edges_seconds_on_16_CPUs": 236, "crystals": ["SrMoO₄ is indexed in I41/a, with a = 5.385 Å, c = 11.894 Å, as DFT relaxed it. It started from the Crystallography Open Database's entry 4001303, which PET-MAD relaxed first."], "structure_relaxed_by_PET_MAD": {"cell_angstrom": [[0.0, 7.061, 0.0], [-15.23, 0.0, 0.0], [0.0, 0.0, 34.156]], "elements": ["O", "O", "O", "O", "O", "O", "O", "O", "Sr", "Sr", "Mo", "Mo", "Sr", "Sr", "Mo", "Mo", "O", "O", "O", "O", "O", "O", "O", "O", "O", "O", "O", "O", "O", "O", "O", "O", "Mo", "Mo", "Sr", "Sr", "Sr", "Sr", "Mo", "Mo", "O", "O", "O", "O", "O", "O", "O", "O", "O", "O", "O", "O", "O", "O", "O", "O", "Sr", "Sr", "Mo", "Mo", "Sr", "Sr", "Mo", "Mo", "O", "O", "O", "O", "O", "O", "O", "O", "K", "K", "K", "K", "K", "K", "K", "K", "K", "K", "K", "K", "K", "K", "K", "K", "K", "K", "K", "K", "K", "K", "K", "K"], "positions_angstrom": [[-1.672, 6.29, 5.5], [-9.287, 6.29, 5.5], [-1.371, 2.441, 6.338], [-8.986, 2.441, 6.338], [-7.15, 4.608, 6.568], [-14.765, 4.608, 6.568], [-6.095, 1.98, 6.823], [-13.71, 1.98, 6.823], [-3.707, 2.868, 7.239], [-11.322, 2.868, 7.239], [-1.956, 6.493, 7.163], [-9.571, 6.493, 7.163], [-5.834, 6.58, 7.258], [-13.449, 6.58, 7.258], [-15.159, 3.004, 7.159], [-7.544, 3.004, 7.159], [-3.451, 0.44, 7.301], [-11.066, 0.44, 7.301], [-2.409, 4.9, 7.852], [-10.024, 4.9, 7.852], [-0.489, 0.089, 7.988], [-8.104, 0.089, 7.988], [-5.3, 4.401, 8.649], [-12.916, 4.401, 8.649], [-0.297, 3.024, 8.914], [-7.912, 3.024, 8.914], [-5.249, 0.282, 9.538], [-12.864, 0.282, 9.538], [-3.442, 2.499, 9.692], [-11.057, 2.499, 9.692], [-2.374, 6.943, 10.152], [-9.989, 6.943, 10.152], [-5.711, 4.433, 10.372], [-13.326, 4.433, 10.372], [0.0, 0.902, 10.372], [-7.615, 0.902, 10.372], [-1.904, 4.433, 10.372], [-9.519, 4.433, 10.372], [-3.808, 0.902, 10.372], [-11.423, 0.902, 10.372], [-7.112, 5.466, 10.709], [-14.727, 5.468, 10.711], [-6.083, 2.842, 11.099], [-13.702, 2.838, 11.092], [-4.259, 5.001, 11.254], [-11.877, 5.009, 11.249], [-1.506, 2.33, 12.038], [-9.141, 2.372, 12.019], [-4.177, 0.95, 12.134], [-11.808, 0.944, 12.127], [-1.339, 5.196, 12.931], [-8.955, 5.245, 12.941], [-7.1, 0.456, 13.102], [-14.73, 0.422, 13.231], [-6.054, 4.929, 13.732], [-13.651, 4.887, 13.687], [-3.689, 5.871, 13.415], [-11.297, 5.899, 13.42], [-1.941, 2.305, 13.76], [-9.568, 2.394, 13.74], [-5.742, 2.497, 13.461], [-13.351, 2.471, 13.438], [-15.161, 5.855, 13.807], [-7.543, 5.939, 13.787], [-3.363, 3.372, 14.12], [-11.02, 3.431, 14.035], [-2.369, 0.694, 14.361], [-10.032, 0.795, 14.364], [-0.553, 2.831, 14.754], [-8.155, 2.9, 14.7], [-7.926, 6.132, 15.495], [-0.314, 5.923, 15.525], [-4.739, 0.684, 17.577], [-7.487, 4.115, 17.087], [-9.413, 0.634, 17.0], [-12.471, 4.276, 17.38], [-15.433, 1.005, 16.915], [-1.954, 4.343, 16.807], [-2.142, 0.429, 21.162], [-4.699, 4.038, 20.842], [-7.348, 0.507, 21.175], [-9.81, 4.033, 21.066], [-12.409, 0.522, 20.751], [-14.989, 3.959, 21.09], [-4.748, 0.437, 24.907], [-7.286, 3.968, 24.907], [-9.824, 0.437, 24.907], [-12.363, 3.968, 24.907], [-14.901, 0.437, 24.907], [-2.209, 3.968, 24.907], [-2.209, 0.437, 28.656], [-4.748, 3.968, 28.656], [-7.286, 0.437, 28.656], [-9.824, 3.968, 28.656], [-12.363, 0.437, 28.656], [-14.901, 3.968, 28.656]]}, "structure_relaxed_by_DFT": {"cell_angstrom": [[0.0, 7.061, 0.0], [-15.23, 0.0, 0.0], [0.0, 0.0, 34.156]], "elements": ["O", "O", "O", "O", "O", "O", "O", "O", "Sr", "Sr", "Mo", "Mo", "Sr", "Sr", "Mo", "Mo", "O", "O", "O", "O", "O", "O", "O", "O", "O", "O", "O", "O", "O", "O", "O", "O", "Mo", "Mo", "Sr", "Sr", "Sr", "Sr", "Mo", "Mo", "O", "O", "O", "O", "O", "O", "O", "O", "O", "O", "O", "O", "O", "O", "O", "O", "Sr", "Sr", "Mo", "Mo", "Sr", "Sr", "Mo", "Mo", "O", "O", "O", "O", "O", "O", "O", "O", "K", "K", "K", "K", "K", "K", "K", "K", "K", "K", "K", "K", "K", "K", "K", "K", "K", "K", "K", "K", "K", "K", "K", "K"], "positions_angstrom": [[-1.672, 6.29, 5.5], [-9.287, 6.29, 5.5], [-1.371, 2.441, 6.338], [-8.986, 2.441, 6.338], [-7.15, 4.608, 6.568], [-14.765, 4.608, 6.568], [-6.095, 1.98, 6.823], [-13.71, 1.98, 6.823], [-3.707, 2.868, 7.239], [-11.322, 2.868, 7.239], [-1.956, 6.493, 7.163], [-9.571, 6.493, 7.163], [-5.834, 6.58, 7.258], [-13.449, 6.58, 7.258], [-15.159, 3.004, 7.159], [-7.544, 3.004, 7.159], [-3.451, 0.44, 7.301], [-11.066, 0.44, 7.301], [-2.409, 4.9, 7.852], [-10.024, 4.9, 7.852], [-0.489, 0.089, 7.988], [-8.104, 0.089, 7.988], [-5.3, 4.401, 8.649], [-12.916, 4.401, 8.649], [-0.297, 3.024, 8.914], [-7.912, 3.024, 8.914], [-5.249, 0.282, 9.538], [-12.864, 0.282, 9.538], [-3.442, 2.499, 9.692], [-11.057, 2.499, 9.692], [-2.374, 6.943, 10.152], [-9.989, 6.943, 10.152], [-5.711, 4.433, 10.372], [-13.326, 4.433, 10.372], [0.0, 0.902, 10.372], [-7.615, 0.902, 10.372], [-1.904, 4.433, 10.372], [-9.519, 4.433, 10.372], [-3.808, 0.902, 10.372], [-11.423, 0.902, 10.372], [-7.145, 5.458, 10.621], [-14.754, 5.459, 10.646], [-6.082, 2.837, 11.082], [-13.703, 2.836, 11.081], [-4.259, 5.03, 11.225], [-11.876, 5.028, 11.227], [-1.527, 2.323, 11.883], [-9.16, 2.369, 11.882], [-4.174, 0.95, 12.125], [-11.817, 0.932, 12.112], [-1.432, 5.171, 12.816], [-9.019, 5.239, 12.816], [-7.134, 0.449, 12.904], [-14.763, 0.354, 13.017], [-6.104, 4.904, 13.551], [-13.651, 4.853, 13.68], [-3.73, 5.864, 13.445], [-11.338, 5.857, 13.449], [-1.95, 2.297, 13.622], [-9.577, 2.372, 13.617], [-5.763, 2.456, 13.486], [-13.394, 2.39, 13.459], [-15.206, 5.8, 13.673], [-7.577, 5.937, 13.624], [-3.377, 3.346, 14.033], [-11.032, 3.373, 13.966], [-2.349, 0.705, 14.308], [-9.999, 0.759, 14.22], [-0.547, 2.817, 14.621], [-8.164, 2.87, 14.587], [-7.882, 6.153, 15.339], [-0.358, 5.79, 15.415], [-4.987, 0.516, 17.626], [-7.442, 4.111, 16.832], [-9.442, 0.638, 16.769], [-13.456, 4.582, 16.603], [-15.868, 0.93, 16.598], [-2.219, 4.245, 16.521], [-2.204, 0.577, 20.964], [-4.816, 4.087, 20.681], [-7.52, 0.608, 21.086], [-10.046, 4.161, 20.649], [-12.55, 0.661, 20.153], [-15.025, 4.124, 20.84], [-4.79, 0.462, 24.7], [-7.329, 3.993, 24.7], [-9.867, 0.462, 24.7], [-12.405, 3.993, 24.7], [-14.944, 0.462, 24.7], [-2.252, 3.993, 24.7], [-2.252, 0.463, 28.449], [-4.79, 3.993, 28.449], [-7.329, 0.463, 28.449], [-9.867, 3.993, 28.449], [-12.405, 0.463, 28.449], [-14.944, 3.993, 28.449]]}, "work_of_adhesion_is_capped": "The calculated work to part is larger than the metal's own work of cohesion, so the work of adhesion is the latter. The work to part is the interface's, and a margin of under about 0.1 J/m² doesn't settle which would break first.", "notes_on_the_results": {"warnings": ["The first layer's atoms have moved sideways against one another by 0.6 Å in rms, so that layer has turned or rearranged under the rest of the film, and the results are for that structure. In PET-MAD this placing takes 0.65 J/m² to part, against a median of 0.65 for all 16.", "By PET-MAD's energies of known phases, these two would react, by 0.18 eV an atom. This is their contact before any new phase has grown."]}, "run_times": ["search of a film's placings with PET-MAD (96 atoms): 103 s on 16 vCPUs (AMD EPYC).", "r²SCAN+rVV10 relaxation of a slab, 5 runs (24 to 96 atoms): 18 to 1,275 s each on 16 vCPUs (AMD EPYC, Intel Xeon).", "r²SCAN+rVV10 levels of a slab (96 atoms): 228 s on 16 vCPUs (Intel Xeon)."]}